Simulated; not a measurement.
{"formula": "LaScO2Te", "space_group": "Cmcm", "property": "spin–orbit splittings at the band edges", "method": {"name": "r²SCAN with spin–orbit coupling", "program": "dft", "known_error": "In our tests on 11 semiconductors with no atom heavier than tellurium, r²SCAN's split-off energies were typically 5% under the measured ones (in Carrier and Wei, arXiv:cond-mat/0403409), while its gaps are usually too narrow, and its spin splittings have had only one test against measurement (Sakano et al., arXiv:1205.3005)."}, "notes": ["The bands, and so the gap, were made self-consistent with spin–orbit coupling, with no atom moved.", "The crystal has an inversion, which with time reversal keeps every level twofold, so no band's spins are split.", "Coordinates of k are in the reciprocal axes of the conventional cell.", "The remaining notes are on the crystal's structure and ground state.", "The gap in r²SCAN is typically 20 to 30% too narrow, by our tests.", "With spin–orbit coupling a gap in r²SCAN is usually too narrow, so it needn't be nearer the real one than the gap without."], "structure": {"cell": {"a": 5.635, "b": 12.644, "c": 5.538}, "sites": [["La", "4c", 0, 0.1035, 0.25], ["Sc", "4c", 0, 0.4358, 0.25], ["O", "8e", 0.2677, 0, 0], ["Te", "4c", 0, 0.7507, 0.25]], "relaxed_in": "r²SCAN", "starting_structure": "a calculated one from the Alexandria database"}, "values": {"r²SCAN_gap_without_the_coupling_eV": 1.79, "r²SCAN_gap_with_the_coupling_eV": 1.66, "valence_top_at": "Γ", "conduction_bottom_at": "zone-boundary point k = (0, 1, 0)", "valence_spin_splitting_meV": 0, "valence_spin_splitting_coefficient_α_eV_Å": 0, "conduction_spin_splitting_meV": 0, "conduction_spin_splitting_coefficient_α_eV_Å": 0}, "ground_state": {"method": "r²SCAN", "program": "dft", "energy_above_hull_meV_per_atom": 86, "magnetic_order": "none"}, "notes_on_the_results": {"notes": ["Without the coupling, neither edge is a threefold level that lies clear of the other bands, so no split-off energy is given."]}, "run_times": {"this_property": ["r²SCAN+SOC single point with band energies (10 atoms, 48 k-points, with a search for the band edges over many further k-points): 10 s on 16 vCPUs (AMD EPYC)."]}}